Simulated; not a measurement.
{"fragment": "BN(C(CH3)(NCH3))(CH3)", "formula": "BC4H9N2", "face": "Cu(111)", "about": "Part of a network of reactions for the thermal atomic layer deposition of Cu on itself. The slab was cut from the crystal at rev-vdW-DF2's lattice (a = 3.608 Å), and is 6.2 Å thick, with its lowest 50% of atoms held. In rev-vdW-DF2's tests of this slab with Cl, CO and an adatom, a finer k-mesh than the energies' moved an energy of adsorption by up to 0.02 eV (1.4%), a wider cell (where the site was the same) by 0.03 eV (2.2%), and more held layers by 0.04 eV (3.0%), where the percentages are of those energies' mean size.", "method": "Plane-wave PAW DFT. rev-vdW-DF2 made the structures and vibrations, from starts that learned potentials proposed, and r²SCAN+rVV10, optB88-vdW and RPBE are single points on those structures. optB88-vdW is close kin to rev-vdW-DF2, so their agreement shows little, and RPBE has no dispersion, so it binds large fragments too weakly. A star marks what is adsorbed. Each fragment is alone in its cell on a clean face, where a film that grows is crowded and rough. Energies are electronic, with no zero-point energy unless they say so. The slab is Cu64, with its lowest 32 atoms held, in a cell of 0.90 nm² by 27.5 Å, with a dipole correction. Its k-mesh is 2×2 shifted for structures and 4×4 shifted for energies, which are extrapolated from a Gaussian smearing of 0.2 eV. Each energy had a search for lower electronic states. rev-vdW-DF2's also tested for a magnet, and the other methods have spin only where it found one. Free molecules and solids were relaxed in rev-vdW-DF2 too, in cells and meshes of their own, and each method has one cutoff for them and the slab. Atoms count as bonded within 1.22 times the sum of their covalent radii plus 0.1 Å, and hollows of different stacking aren't told apart. Wavenumbers are with the slab held still, so by the reduced mass the stretch of a bond to one of its atoms is too low, by up to about half where that atom is much the lighter.", "search": "The learned potential PET-MAD relaxed 112 starts, which were made by docking it at random sites. It then tried 96 changes to the lowest. Another learned potential relaxed 144 more starts. DFT relaxed 2 of the proposed structures.", "known_errors": ["Against 9 binding energies of H, O and small molecules on Ru, Rh and Ir, derived from measurements, the mean absolute error was 0.33 eV (29% of the mean size) in rev-vdW-DF2, 0.49 (43%) in r²SCAN+rVV10, 0.33 (29%) in optB88-vdW and 0.29 (25%) in RPBE. In rev-vdW-DF2, all of them were too strong. RPBE's error is mostly that of NH₃ and two alkanes, which it binds too weakly or not at all. In rev-vdW-DF2, 7 differences between them of over 0.2 eV (0.61 on average) were 25% off, and 100% had the right sign. So rev-vdW-DF2 missed our pass mark (0.2 eV and 25%, with differences under 50% off and 85% right in sign). Trends between faces are barely tested. No measured case had a halogen, a precursor or a large ligand, or was on Mo or a compound.", "A random 75 early fragments were searched again, about three times as hard and from another seed. In rev-vdW-DF2 that found a state over 0.1 eV lower (3% of a mean formation energy) in 6 of them, by at most 0.8 eV. The larger ones among them had had about 50 to 65 starts on PET-MAD, where later ones have 112."], "first_starts_that_became_something_else_on_PET-MAD": {"cyclo[BC(CH3)(NCH3)N(CH3)]*": 26}, "formation_energy_eV": {"reaction": "BH3(g) + 2 NH3(g) + 4 CH4(g) → BN(C(CH3)(NCH3))(CH3)* + 8 H2(g)", "rev-vdW-DF2": 2.75, "r²SCAN+rVV10": 3.11, "optB88-vdW": 2.72, "RPBE": 4.78, "range": "2.06 eV, 62% of their mean size (0.39 eV without RPBE)", "signs": "agree"}, "in_rev-vdW-DF2": {"bonded": "B to 4 Cu; N to 1 Cu", "bonds_to_the_slab_Å": {"B1–Cu(s)": [1.97, 1.97, 2.22, 2.44], "N12–Cu(s)": [2.04]}, "own_bonds_Å": {"B1–N2": 1.44, "N2–C3": 1.47, "N2–C7": 1.38, "C7–C8": 1.5, "C7–N12": 1.31, "N12–C13": 1.46}, "bader_charge_e": -0.03, "bader_charges_e": {"B1": 0.67, "N2": -1.45, "C3": 0.33, "C7": 1.02, "C8": 0.02, "N12": -1.1, "C13": 0.32}, "work_function_eV": {"clean": 5.02, "with_it": 3.25}, "d_band_centre_of_the_bonded_atoms_when_clean_eV": -2.44, "largest_move_of_a_slab_atom_Å": 0.44, "wavenumbers_cm-1": "35 51 59 67 108 152 157 194 200 247 291 308 384 405 442 532 568 576 772 948 1003 1017 1048 1070 1094 1110 1139 1250 1333 1354 1387 1410 1417 1423 1434 1445 1449 1450 1536 2888 2924 2948 2950 2961 2994 2998 3011 3080", "poses_and_their_eV_above_it_on_the_structures_mesh": [["B to 4 Cu; N to 1 Cu", 0.0], ["B to 3 Cu", 0.32]], "structure_Å": "B1 0.00 0.00 1.29; N2 0.17 -0.09 2.72; C3 -0.86 0.52 3.57; H4 -1.61 0.96 2.90; H5 -1.36 -0.23 4.19; H6 -0.44 1.32 4.20; C7 1.27 -0.72 3.25; C8 1.43 -0.80 4.74; H9 1.55 -1.84 5.06; H10 2.35 -0.27 5.05; H11 0.59 -0.37 5.29; N12 2.16 -1.23 2.44; C13 3.32 -1.89 3.04; H14 3.90 -1.20 3.67; H15 3.03 -2.77 3.64; H16 3.99 -2.24 2.23; Cu(s) -1.63 0.94 0.12; Cu(s) -0.54 -1.33 -0.06; Cu(s) 0.88 1.13 -0.06; Cu(s) 1.97 -1.14 0.41"}, "run_times": ["a search for a fragment's poses with the learned potential PET-MAD (80 atoms): 839 s on 16 vCPUs (AMD EPYC).", "relaxations with a learned potential, and not DFT (80 atoms): 21 s on one shared H100.", "rev-vdW-DF2 relaxation of a slab, 3 runs (64 to 80 atoms): 33 to 915 s each on 16 vCPUs (AMD EPYC, Intel Xeon).", "rev-vdW-DF2 single point on a slab, with a search for lower electronic states, 3 runs (64 to 80 atoms): 21 to 641 s each on 16 vCPUs (AMD EPYC).", "r²SCAN+rVV10 single point on a slab, with a search for lower electronic states, 2 runs (64 to 80 atoms): 253 to 349 s each on 16 vCPUs (AMD EPYC, Intel Xeon).", "optB88-vdW single point on a slab, with a search for lower electronic states, 2 runs (64 to 80 atoms): 81 to 155 s each on 16 vCPUs (AMD EPYC, Intel Xeon).", "RPBE single point on a slab, with a search for lower electronic states, 2 runs (64 to 80 atoms): 87 to 116 s each on 16 vCPUs (Intel Xeon).", "rev-vdW-DF2 force constants of an adsorbate by finite differences in the DFT code, 3 runs (80 atoms): 646 to 923 s each on 16 vCPUs (AMD EPYC, Intel Xeon)."]}